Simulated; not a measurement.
{"formula": "NiPdSi2", "space_group": "Pmc2_1", "property": "plasma frequency and Fermi velocity", "method": {"name": "r²SCAN", "program": "The DFT code and BoltzTraP2 26.3.1", "known_error": "In our tests on 28 metals, its plasma frequencies missed the measured ones by 13% in the median and were mostly too high, most of all in the magnets Fe and FeSn, at 1.7 and 2.6 times the measured."}, "notes": ["BoltzTraP2 interpolated the bands from 315 irreducible k-points. The sums over the Fermi surface are at 300 K, without spin–orbit coupling. The plasma frequency is Drude's, unscreened. All electrons are taken to have one mean free path λ, which isn't calculated. Correlations that make electrons heavier are left out."], "values": {"plasma_frequency_eV": 5.11, "rms_fermi_velocity_1e5_m_per_s": 7.33, "resistivity_times_mean_free_path_1e-16_ohm_m2": 14.2, "lowest_plasma_frequency_eV": 4.35, "highest_plasma_frequency_eV": 5.82, "resistivity_times_mean_free_path_along_best_axis_1e-16_ohm_m2": 10.8, "resistivity_times_mean_free_path_along_worst_axis_1e-16_ohm_m2": 19.7}, "structure": {"cell": {"a": 3.366, "b": 5.888, "c": 5.375}, "sites": [["Ni", "2a", 0, 0.0548, 0], ["Pd", "2b", 0.5, 0.4339, 0.0076], ["Si", "2a", 0, 0.3046, 0.3309], ["Si", "2b", 0.5, 0.1519, 0.6854]], "relaxed_in": "r²SCAN", "starting_structure": "a calculated one from the Materials Project"}, "ground_state": {"method": "r²SCAN", "program": "dft", "energy_above_hull_meV_per_atom": 29, "magnetic_order": "none"}, "notes_on_the_results": {"notes": ["The plasma frequency is 5.82 eV along c, 5.05 along a and 4.35 along b, with a root mean square of 5.11.", "The resistivity times λ is 10.8 × 10⁻¹⁶ Ω m² along c, 15.0 along a and 19.7 along b, with a harmonic mean of 14.2."]}, "run_times": {"this_property": ["r²SCAN single point with band energies (8 atoms, 400 k-points, bands at 140 k-points): 24 s on 4 vCPUs (AMD EPYC).", "r²SCAN single point with band energies, 2 runs (8 atoms, 400 k-points): 13 s (bands at 315 k-points) and 14 s (bands at 320 k-points) on 16 vCPUs (AMD EPYC).", "BoltzTraP2, band interpolation and Boltzmann transport, 2 runs (8 atoms, 4 bands): 13 s (315 irreducible k-points) and 14 s (140 irreducible k-points) on 4 vCPUs (AMD EPYC).", "Together these used 11 vCPU-minutes."]}}